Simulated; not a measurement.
{"molecule": "Ir(CO)", "what": "The cross section and rate for the ionisation of carbonyliridium by electrons, with its polarisability, in the gas", "formula": "CIrO", "ligands": {"CO": "carbonyl"}, "about": "Each species is calculated as one molecule in vacuum, in its lowest form found. Molecules are chosen to fill series, and some have never been made.", "series": ["The ions of M(CO), in the gas", "The ions of IrL (L neutral), in the gas", "The ions of Ir(CO)ₙ, in the gas"], "method": {"structure": "The lowest form found of the neutral, a doublet, from starts that the learned potential OrbMol-v2 proposed. It was relaxed in ωB97X-D3(BJ), in PySCF.", "cross_section": "The binary-encounter-Bethe (BEB) model of Kim and Rudd (Phys. Rev. A 50, 3954), a formula with no fitted constant, on the binding and kinetic energies of Hartree–Fock orbitals from PySCF 2.15.1. Those are in def2-TZVP. The level with the largest share (99%) of the orbital that ωB97X-D3(BJ)'s ion lacks is moved to ωB97M-V's vertical ionisation energy, as is any that lies above that, and the others keep Hartree–Fock's energies, which are often too deep. The rates depend strongly on those levels, so they're rougher than the peak. It's the total over all the ions that a collision gives, but leaves out excitation followed by autoionisation. Orbitals of like energies are listed together. Atoms beyond Ne have that basis uncontracted, and SBKJC core potentials, after Huo and Kim (Chem. Phys. Lett. 319, 576). Ionisation from those cores is left out.", "on_G₀W₀'s_levels": "The same sum, on ωB97X-D3(BJ)'s orbitals in that basis, with their binding energies from PySCF's G₀W₀ (density-fitted, by analytic continuation), and with no level moved. Each estimates a band of the photoelectron spectrum, without spin–orbit coupling, though beyond about 20 eV a real band often breaks up into satellites. Levels that DFT puts deeper than 40 eV only keep DFT's energies, and are marked so. A level's make-up is Löwdin's, in the free atoms' orbitals. Each spin has levels of its own, which only roughly stand for the ion's multiplets.", "dipole_and_polarisability": "ωB97M-V without its VV10 term, in PySCF, with all electrons in x2c-TZVPPall and diffuse functions. The polarisability is the electronic part alone, from the dipole in small static fields."}, "checks_against_measurements": ["On 1 measured peak cross section of a transition metal's compound, BEB on Hartree–Fock's levels is off by 0.30 Å² (2.0%), but that is too few to judge. BEB on G₀W₀'s levels is off by 9.7%.", "The rates, and the cross sections away from the peak, aren't checked.", "On 23 measured first photoelectron bands of transition metals' compounds (mostly closed shells), G₀W₀ is off by a mean of 0.25 eV (2.6%) and at most 0.7 eV, which passes the limit of 5% that was set beforehand. Their deeper levels aren't checked.", "On 16 measured polarisabilities (of hydrides, halides, three metallocenes and OsO4), ωB97M-V is off by a mean of 0.31 Å³ (3.6%), which passes the limit of 6% that was set beforehand, as do its trends. It had no case like this one, so this counts as unchecked."], "vertical_ionisation_energy_eV": {"ωB97M-V": 8.54, "PBE0-D3(BJ)": 8.62, "r²SCAN-D4": 8.72, "B2GP-PLYP-D3(BJ)": 8.8, "CCSD(T)": 8.74}, "Hartree–Fock_orbitals_[binding_eV,kinetic_eV,electrons]": [[7.8, 28.9, 1, "moved to the ionisation energy"], [9.4, 37.1, 1], [10.4, 55.6, 3], [11.0, 58.3, 1], [11.4, 57.5, 2], [11.9, 59.3, 1], [17.1, 51.3, 4], [18.3, 56.9, 2], [21.7, 65.5, 2], [40.3, 77.1, 2], [64.0, 60.3, 2], [66.8, 59.6, 4], [113.2, 45.5, 2], [309.6, 436.2, 2], [561.4, 794.4, 2]], "BEB_cross_section_Å²": {"10 eV": 0.193, "12 eV": 0.829, "15 eV": 2.06, "20 eV": 3.84, "30 eV": 6.42, "50 eV": 8.45, "70 eV": 8.92, "100 eV": 8.78, "200 eV": 7.19, "500 eV": 4.36, "1000 eV": 2.68}, "its_peak": {"eV": 78, "Å²": 8.94}, "BEB_rate_coefficient_for_Maxwellian_electrons_m³_per_s": {"kT = 2 eV": {"value": 4e-16, "with_the_methods'_highest_and_lowest_ionisation_energies": [3.8e-16, 4e-16]}, "kT = 3 eV": {"value": 2.7e-15, "with_the_methods'_highest_and_lowest_ionisation_energies": [2.6e-15, 2.7e-15]}, "kT = 5 eV": {"value": 1.5e-14, "with_the_methods'_highest_and_lowest_ionisation_energies": [1.5e-14, 1.5e-14]}, "kT = 10 eV": {"value": 6.8e-14, "with_the_methods'_highest_and_lowest_ionisation_energies": [6.7e-14, 6.8e-14]}}, "on_G₀W₀'s_levels": {"G₀W₀_levels_[binding_eV,kinetic_eV,electrons,make-up]": [[8.2, 33.5, 1, "50% Ir 6s, 45% Ir 5d"], [8.8, 56.5, 1, "100% Ir 5d"], [9.0, 35.1, 1, "48% Ir 6s, 46% Ir 5d"], [9.2, 57.0, 1, "100% Ir 5d"], [9.7, 57.0, 3, "87% Ir 5d"], [10.2, 57.5, 2, "82% Ir 5d"], [15.5, 51.4, 4, "60% O 2p, 32% C 2p"], [16.2, 60.8, 2, "42% O 2p"], [19.0, 63.0, 2, "30% C 2s, 30% O 2p"], [34.3, 78.2, 2, "57% O 2s"], [58.6, 60.5, 3, "99% Ir 5p", "DFT's"], [59.5, 60.3, 3, "99% Ir 5p", "DFT's"], [102.2, 46.7, 2, "98% Ir 5s", "DFT's"], [282.9, 435.4, 2, "99% C 1s", "DFT's"], [524.6, 793.7, 2, "100% O 1s", "DFT's"]], "BEB_cross_section_Å²": {"10 eV": 0.421, "12 eV": 1.48, "15 eV": 2.93, "20 eV": 5.13, "30 eV": 8.0, "50 eV": 10.1, "70 eV": 10.6, "100 eV": 10.3, "200 eV": 8.32, "500 eV": 4.99, "1000 eV": 3.05}, "its_peak": {"eV": 73, "Å²": 10.6}, "BEB_rate_coefficient_for_Maxwellian_electrons_m³_per_s": {"kT = 2 eV": 6.7e-16, "kT = 3 eV": 4.1e-15, "kT = 5 eV": 2.1e-14, "kT = 10 eV": 8.8e-14}, "agreement": "Its first level, at 8.21 eV, is 4% below ωB97M-V's vertical ionisation energy without its spin–orbit shift. Its peak is 18% above that on Hartree–Fock's levels, and its rate at kT = 3 eV is 51% above theirs."}, "in_ωB97M-V": {"dipole_moment_D": 2.9, "mean_polarisability_Å³": 8.48}, "atoms_in_ωB97X-D3(BJ)_Å": "Ir 0.000 0.000 0.000; C -1.045 -1.407 -0.285; O -1.721 -2.317 -0.470", "run_times": ["ωB97X-D3(BJ) relaxations of a neutral species, with its vibrations, and its single points in four functionals and with spin–orbit coupling, and its ions at that structure, its Hartree–Fock orbitals and its dipole in small fields, in PySCF (3 atoms): 468 s on 4 vCPUs (AMD EPYC).", "ωB97X-D3(BJ) single points of a neutral and its cation, with the neutral's Hartree–Fock orbitals and G0W0 levels, in PySCF (3 atoms): 15 s on 4 vCPUs (AMD EPYC)."]}